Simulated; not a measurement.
{"formula": "Co3AlC", "space_group": "Pm-3m", "property": "optical response and colour of a metal", "method": {"name": "r²SCAN", "program": "dft", "known_error": "In our tests on 21 metals, its reflectance near 633 nm missed the measured one by 4 percentage points in the median, but by 19 to 28 in copper, TiN and AuAl₂, and in an earlier test by 38 in VN."}, "notes": ["The spectrum is that of independent particles, without local fields or spin–orbit coupling. The free electrons' damping isn't calculated, but taken as 0.1 eV. The transitions between bands are smeared by 0.1 eV, and their lifetimes, which would smooth peaks and dips, are left out.", "A reflectance is a flat surface's at normal incidence, and the colour is that of its mirror reflection in daylight. They and ε are means over polarisations. The film is free-standing and has that mean ε, and the sunlight is AM1.5G. The sphere is far smaller than the wavelength, and a value for a range is a mean over photon energy.", "These are the figures of the magnetic order that is given, and can change much with that order. The plasma energy and colour can be far off if the moments are false.", "The lowest plasmon is taken as the first energy at which ε₁ rises through zero with an ε₂ under 2, or under 5 if that zero is sharp. The strongest peak of energy loss can lie far higher. Over 8 eV ε₁ often grazes zero, so the plasmon can be many eV wide, and another zero could have counted. Its energy hasn't been tested against measurement.", "The remaining notes are on the crystal's structure and ground state.", "r²SCAN puts the magnetic metals Cr, Fe and Co too low in energy beside many of their compounds, so one that has been made can seem unstable, most of all where that element is among its competing phases.", "r²SCAN can give a metal moments that are too large, or that the real one lacks, and can choose the wrong order."], "structure": {"cell": {"a": 3.718}, "sites": [["Co", "3c", 0, 0.5, 0.5], ["Al", "1a", 0, 0, 0], ["C", "1b", 0.5, 0.5, 0.5]], "relaxed_in": "r²SCAN", "starting_structure": "a calculated one from the Materials Project"}, "values": {"unscreened_plasma_energy_of_free_electrons_eV": 3.82, "lowest_plasmon_eV": 17.13, "interband_onset_eV": null, "reflectance_percent": {"450 nm": 47, "550 nm": 51, "633 nm": 56, "650 nm": 57}, "permittivity_at_633_nm": {"ε1": 0.84, "ε2": 24}, "interband_ε2": {"0.5 eV": 16, "0.75 eV": 23, "1 eV": 17, "1.25 eV": 14, "1.5 eV": 12, "2 eV": 22, "3 eV": 8.5, "5 eV": 8.1}, "colour_CIELAB": {"L*": 77, "a*": 2, "b*": 5, "C*": 6}, "sunlight_absorbed_by_an_opaque_piece_percent": 51, "daylight_through_a_10_nm_film_percent": 25, "absorption_of_a_small_sphere_in_water_um2_per_um3": {"400 to 700 nm": 18, "700 to 1350 nm": 5.5}, "mean_interband_ε2_from_800_to_2500_nm": 17}, "ground_state": {"method": "r²SCAN", "program": "dft", "energy_above_hull_meV_per_atom": 112, "magnetic_order": "ferromagnetic"}, "notes_on_the_results": {"notes": ["The mean ε₁ first rises through zero at 0.93 eV, but with an ε₂ of 21 that is too damped to count as a plasmon. The lowest zero that is sharp, or has little loss, is the plasmon at 17.13 eV.", "Up to 8 eV, the mean ε₂ of the transitions between bands has local peaks of 23 at 0.7 eV, 29 at 1.9 eV, 11 at 4.2 eV and 13 at 6.0 eV. It is already over 1 at 0.3 eV, the lowest energy that is looked at, so no onset is given. A clear window, in which it stays under 1 just above the plasmon, is looked for only where the plasmon lies under 5 eV.", "Between 0.5 and 5 eV, a small sphere of it in water absorbs with its most prominent peak at 3.04 eV, where its cross-section for each volume is 32 μm² per μm³ and ε is 0.57 + 8.2i. By 5 eV that cross-section has risen further, to 39. The sphere's plasmon needs ε₁ near −3.5 and a small ε₂."]}, "run_times": {"this_property": ["r²SCAN single point with independent-particle optics (5 atoms, 2,048 k-points, 33 empty bands, spin-polarised): 4.3 min on 4 vCPUs (AMD EPYC)."]}}